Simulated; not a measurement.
{"formula": "YAuPb", "space_group": "F-43m", "property": "Bader charges", "method": {"name": "r²SCAN, with Bader's analysis of the density", "program": "our DFT code", "known_error": "In our tests on over 100 crystals, our DFT code's and VASP's mean charges of an element differed by 0.01 e in the median, and by about 0.3 e at most, in perchlorates, where our DFT code's match a calculation with all the electrons."}, "notes": ["A Bader charge is not an oxidation state: in a salt it's usually smaller, and in an alloy it also counts how the atoms share the space.", "Our own script averages the atoms' charges, and gives any maximum of the density on a bond between two like atoms of a non-metal or metalloid to those atoms.", "Electrons between the atoms, as in an electride, count as an atom's unless the density has a maximum there.", "The values leave out spin–orbit coupling."], "caution": "The crystal's structure or ground state is in some doubt; see the notes after the results.", "structure": {"cell": {"a": 6.796}, "sites": [["Y", "4a", 0, 0, 0], ["Au", "4c", 0.25, 0.25, 0.25], ["Pb", "4b", 0.5, 0.5, 0.5]], "relaxed_in": "r²SCAN", "starting_structure": "a measured one from the Crystallography Open Database"}, "values": {"mean_charges_e": {"Y": 1.76, "Au": -1.44, "Pb": -0.32}, "mean_basin_volumes_Å3": {"Y": 16.9, "Au": 29.6, "Pb": 32.0}}, "ground_state": {"method": "r²SCAN", "program": "our DFT code", "energy_above_hull_meV_per_atom": 0, "magnetic_order": "none"}, "notes_on_the_results": {"notes": ["The remaining notes are on the crystal's structure and ground state.", "The ground state's bands, in r²SCAN, touch or overlap only slightly, and that functional can close a real gap.", "Spin–orbit coupling takes the ground state's density of states at the Fermi level from 0.03 to 0.07 per eV per atom."]}, "run_times": {"this_property": ["Our DFT code, r²SCAN single point with Bader charges (3 atoms, 14×14×14 k-mesh): 10 s on 4 vCPUs (AMD EPYC)."]}}